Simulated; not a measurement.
{"formula": "La4PTe3", "space_group": "I4/mmm", "property": "plasma frequency and Fermi velocity", "method": {"name": "r²SCAN+rVV10", "program": "The DFT code and BoltzTraP2 26.3.1", "known_error": "In our tests on 28 metals, its plasma frequencies missed the measured ones by 13% in the median and were mostly too high, most of all in the magnets Fe and FeSn, at 1.7 and 2.6 times the measured."}, "notes": ["BoltzTraP2 interpolated the bands from 183 irreducible k-points. The sums over the Fermi surface are at 300 K, without spin–orbit coupling. The plasma frequency is Drude's, unscreened. All electrons are taken to have one mean free path λ, which isn't calculated. Correlations that make electrons heavier are left out."], "caution": "The crystal's structure or ground state is in some doubt; see the notes after the results.", "values": {"plasma_frequency_eV": 4.08, "rms_fermi_velocity_1e5_m_per_s": 6.54, "resistivity_times_mean_free_path_1e-16_ohm_m2": 19.9, "lowest_plasma_frequency_eV": 3.01, "highest_plasma_frequency_eV": 4.52, "resistivity_times_mean_free_path_along_best_axis_1e-16_ohm_m2": 16.5, "resistivity_times_mean_free_path_along_worst_axis_1e-16_ohm_m2": 34.3}, "structure": {"cell": {"a": 6.365, "c": 12.75}, "sites": [["La", "4c", 0, 0.5, 0], ["La", "4e", 0, 0, 0.2287], ["P", "2a", 0, 0, 0], ["Te", "2b", 0, 0, 0.5], ["Te", "4d", 0, 0.5, 0.25]], "relaxed_in": "r²SCAN+rVV10", "starting_structure": "a calculated one, made by putting other elements into a structure from the Materials Project or the Crystallography Open Database and relaxing it with the learned potential PET-OMat"}, "ground_state": {"method": "r²SCAN+rVV10", "program": "dft", "energy_above_hull_meV_per_atom": 50, "magnetic_order": "none"}, "notes_on_the_results": {"notes": ["The plasma frequency is 4.52 eV in the ab plane and 3.01 along c, with a root mean square of 4.08. On their own k-mesh, these sums have 0.48 states per eV and atom at the Fermi level.", "The resistivity times λ is 16.5 × 10⁻¹⁶ Ω m² in the ab plane and 34.3 along c, with a harmonic mean of 19.9.", "The remaining notes are on the crystal's structure and ground state.", "Another structure of this formula, one from Alexandria in space group Cmmm, lies 44 meV per atom below the crystal."]}, "run_times": {"this_property": ["r²SCAN+rVV10 single point with band energies (8 atoms, 200 k-points, bands at 38 k-points): 17 s on 4 vCPUs (AMD EPYC).", "r²SCAN+rVV10 single point with band energies, 4 runs (8 atoms, 200 k-points): from 12 s (bands at 89 k-points) to 19 s (bands at 320 k-points) on 16 vCPUs (AMD EPYC), summing to 63 s.", "BoltzTraP2, band interpolation and Boltzmann transport, 3 runs (8 atoms, 6 bands): from 5 s (38 irreducible k-points) to 7 s (183 irreducible k-points) on 4 vCPUs (Intel Xeon), summing to 18 s.", "Together these used 19 vCPU-minutes."]}}